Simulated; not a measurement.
{"formula": "La4CuMn3O12", "space_group": "P-1", "property": "band gap", "method": {"name": "HSE06, without phonons or spin–orbit coupling", "program": "dft", "known_error": "In our tests HSE06 and r²SCAN disagreed on which magnets are half-metals, as on Co₂MnSi and Co₂FeSi, and we have no test of one spin's gap against measurement."}, "notes": ["HSE06 exaggerates a metal's splitting of the spins, and can make a half-metal of one that really has no such gap, or no moments.", "The calculation keeps the crystal's symmetry, so it could miss a gap that needs orbitals or charges to order, or atoms to pair.", "The remaining notes are on the crystal's structure and ground state.", "r²SCAN+U can choose the wrong magnetic order, or give one to a crystal that really has none."], "caution": "The crystal's structure or ground state is in some doubt; see the notes after the results.", "values": {"band_gap_eV": 0.0, "gap_of_one_spin_eV": 4.01, "sizes_of_the_largest_moments_within_atomic_spheres_μB": {"Mn": 3.42, "Cu": 0.76}}, "structure": {"cell": {"a": 5.535, "b": 5.515, "c": 7.797, "alpha": 90.11, "beta": 89.98, "gamma": 90.09}, "sites": [["La", "2i", 0.0073, 0.4722, 0.2451], ["La", "2i", 0.4962, 0.9766, 0.2455], ["Cu", "1a", 0, 0, 0], ["Mn", "1b", 0, 0, 0.5], ["Mn", "1e", 0.5, 0.5, 0], ["Mn", "1h", 0.5, 0.5, 0.5], ["O", "2i", 0.0697, 0.9879, 0.7412], ["O", "2i", 0.2296, 0.7134, 0.0358], ["O", "2i", 0.2266, 0.7261, 0.4606], ["O", "2i", 0.2726, 0.2254, 0.4622], ["O", "2i", 0.2872, 0.2269, 0.0347], ["O", "2i", 0.4315, 0.4924, 0.7495]], "relaxed_in": "r²SCAN+U (U = 1.7 eV on Mn)", "starting_structure": "a guess, made by putting other elements into another crystal's structure, and relaxing or resizing it with learned potentials"}, "ground_state": {"method": "r²SCAN+U", "program": "dft", "energy_above_hull_meV_per_atom": 0, "band_gap_eV": 0.0, "magnetic_order": "ferrimagnetic", "kind_of_order_is_decided_in_this_method": false}, "notes_on_the_results": {"notes": ["It is a half-metal in HSE06: the minority spin has a gap of 4.01 eV, with the Fermi level about 1.7 eV above the gap's lower edge.", "In r²SCAN+U it is a half-metal too.", "The remaining notes are on the crystal's structure and ground state.", "Against the structure on which the magnetic orders were first compared, the lowest one's relaxation strains the crystal by up to 2.8% and shifts atoms by up to 0.13 Å.", "The crystal comes out as a metal with its U, which suits insulators: a U favours moments, and an order of charges or orbitals that would open a gap can be missed."]}, "run_times": {"this_property": ["HSE06 single point with band energies, 2 runs (20 atoms, 64 k-points, bands at 6 k-points, spin-polarised): 2.4 to 2.7 min each on 16 vCPUs (AMD EPYC).", "PBEsol+U single point, 6 runs (20 atoms, 12 k-points, spin-polarised): 9 to 17 s each on 4 vCPUs (AMD EPYC), summing to 76 s.", "PBEsol+U search for the lowest filling of the orbitals (20 atoms, 12 k-points, spin-polarised, light settings): 63 s on 4 vCPUs (AMD EPYC).", "Together these used 90 vCPU-minutes."]}}